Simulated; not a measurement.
{"material": "amorphous Ti₀.₉La₀.₁O₁.₉₅ on 4H-SiC", "family": "amorphous insulators on GaN and silicon carbide", "design": {"channel": "4H-SiC", "host": "Ti", "guest": "La", "share": 0.1, "nitrogen": 0}, "what": "one periodic stack of amorphous Ti₀.₉La₀.₁O₁.₉₅ and 4H-SiC(0001), with two interfaces", "formula": "La4Ti31C120H24O80Si120", "method": "Quenched from the melt with the learned potential PET-MAD, and partly relaxed in r²SCAN with the channel's inner planes held. The barriers use this stack's line-up, HSE06 edges for the channel, and dielectric-dependent PBE0 edges for the vibrating glass. The channel is two mirrored halves, whose backs are capped with hydrogen and face each other across a gap.", "check_against_measurements": {"summary": "Barriers for holes were compared with 18 photoemission values from three groups, mostly of simple oxides on GaN. A change of insulator within one group's values was 0.63 eV off, against 1.03 eV for predicting no change, but among the metal oxides alone it was hardly better than predicting no change. Barriers for electrons failed the same check (1.6 eV off, no better than no change), and oxynitrides, the interface's own dipole and the other properties are unchecked.", "properties": {"barrier for holes": {"bar": "missed, with an error in a change of 0.63 eV, where 0.5 was allowed and predicting no change gives 1.03", "least_change_taken_as_resolved": "0.65 eV"}}, "failed": {"barrier for electrons": "an error in a change of 1.63 eV, against a bar of 0.50 and 1.60 for predicting no change"}}, "known_limit": "Against 12 measured cases on GaN and SiC, ten of this method's conduction edges were within about 0.8 eV, as often high as low. MgO's was about 3 eV too low, and that of an oxide of Al and Ti 1.5 eV too high. So a change in the barrier for electrons between insulators was no better than predicting none.", "caveats": ["By our own rule, a cell is partly crystallised if its cations' strongest Bragg peak is over half a perfect crystal's. Glassy ones have 0.15 to 0.4 of it, and some lie between.", "The hybrid's gaps of these glasses can miss those of real films by about 2 eV either way. Silica's is 9.9 eV against a measured 8.9 (Afanas'ev and Stesmans, 2000), and MgO's barriers on GaN are 2.3 eV for holes and 0.1 for electrons, against a measured 1.2 and 2.8 (Supardan and colleagues, 2019)."], "quench_ps": 13.8, "partly_crystallised": false, "strongest_bragg_peak_of_the_cations": 0.242, "barriers_ev": {"electrons": -0.348, "holes": 1.964}, "r2scan_gap_at_one_k_point_ev": 1.678, "largest_force_left_ev_angstrom": 0.251, "structure_from_learned_potential": {"lattice_angstrom": [[9.228, 5.328, 0.0], [-9.228, 5.328, 0.0], [0.0, 0.0, 44.549]], "sites_fractional": [["Si", 0.0015, 0.505, 0.6156], ["Si", 0.1689, 0.8361, 0.6157], ["Si", 0.9963, 0.0004, 0.6153], ["Si", 0.1637, 0.34, 0.6167], ["Si", 0.3361, 0.6715, 0.6151], ["Si", 0.334, 0.1689, 0.6141], ["Si", 0.4998, 0.501, 0.6156], ["Si", 0.6661, 0.8319, 0.6156], ["Si", 0.4974, 0.0008, 0.6148], ["Si", 0.6655, 0.3351, 0.613], ["Si", 0.8362, 0.6688, 0.6165], ["Si", 0.8273, 0.1673, 0.614], ["C", 0.1685, 0.6694, 0.6009], ["C", 0.3319, 0.0015, 0.6005], ["C", 0.1648, 0.1705, 0.6027], ["C", 0.3335, 0.5023, 0.6018], ["C", 0.5022, 0.8358, 0.6009], ["C", 0.4992, 0.3364, 0.6001], ["C", 0.6679, 0.6663, 0.6016], ["C", 0.8304, 0.0006, 0.6011], ["C", 0.6623, 0.1669, 0.5998], ["C", 0.8348, 0.5032, 0.6012], ["C", 0.0012, 0.8352, 0.6015], ["C", 0.9973, 0.3354, 0.6014], ["Si", 0.167, 0.6672, 0.5588], ["Si", 0.3329, 0.9999, 0.5585], ["Si", 0.166, 0.1675, 0.5593], ["Si", 0.3333, 0.5002, 0.5591], ["Si", 0.5005, 0.8337, 0.5587], ["Si", 0.4998, 0.3341, 0.5583], ["Si", 0.6669, 0.6663, 0.559], ["Si", 0.8324, 0.9997, 0.5588], ["Si", 0.6656, 0.1663, 0.5581], ["Si", 0.834, 0.5011, 0.5588], ["Si", 0.0002, 0.8334, 0.559], ["Si", 0.9998, 0.3339, 0.5589], ["C", 0.1667, 0.5, 0.5446], ["C", 0.3333, 0.8333, 0.5446], ["C", 0.1667, 1.0, 0.5446], ["C", 0.3333, 0.3333, 0.5446], ["C", 0.5, 0.6667, 0.5446], ["C", 0.5, 0.1667, 0.5446], ["C", 0.6667, 0.5, 0.5446], ["C", 0.8333, 0.8333, 0.5446], ["C", 0.6667, 1.0, 0.5446], ["C", 0.8333, 0.3333, 0.5446], ["C", 0.0, 0.6667, 0.5446], ["C", 0.0, 0.1667, 0.5446], ["Si", 0.1667, 0.5, 0.5021], ["Si", 0.3333, 0.8333, 0.5021], ["Si", 0.1667, 1.0, 0.5021], ["Si", 0.3333, 0.3333, 0.5021], ["Si", 0.5, 0.6667, 0.5021], ["Si", 0.5, 0.1667, 0.5021], ["Si", 0.6667, 0.5, 0.5021], ["Si", 0.8333, 0.8333, 0.5021], ["Si", 0.6667, 1.0, 0.5021], ["Si", 0.8333, 0.3333, 0.5021], ["Si", 0.0, 0.6667, 0.5021], ["Si", 0.0, 0.1667, 0.5021], ["C", 0.1667, 0.6667, 0.488], ["C", 0.3333, 0.0, 0.488], ["C", 0.1667, 0.1667, 0.488], ["C", 0.3333, 0.5, 0.488], ["C", 0.5, 0.8333, 0.488], ["C", 0.5, 0.3333, 0.488], ["C", 0.6667, 0.6667, 0.488], ["C", 0.8333, 0.0, 0.488], ["C", 0.6667, 0.1667, 0.488], ["C", 0.8333, 0.5, 0.488], ["C", 0.0, 0.8333, 0.488], ["C", 0.0, 0.3333, 0.488], ["Si", 0.1667, 0.6667, 0.4456], ["Si", 0.3333, 0.0, 0.4456], ["Si", 0.1667, 0.1667, 0.4456], ["Si", 0.3333, 0.5, 0.4456], ["Si", 0.5, 0.8333, 0.4456], ["Si", 0.5, 0.3333, 0.4456], ["Si", 0.6667, 0.6667, 0.4456], ["Si", 0.8333, 0.0, 0.4456], ["Si", 0.6667, 0.1667, 0.4456], ["Si", 0.8333, 0.5, 0.4456], ["Si", 0.0, 0.8333, 0.4456], ["Si", 0.0, 0.3333, 0.4456], ["C", 1.0, 0.5, 0.4316], ["C", 0.1667, 0.8333, 0.4316], ["C", 0.0, 0.0, 0.4316], ["C", 0.1667, 0.3333, 0.4316], ["C", 0.3333, 0.6667, 0.4316], ["C", 0.3333, 0.1667, 0.4316], ["C", 0.5, 0.5, 0.4316], ["C", 0.6667, 0.8333, 0.4316], ["C", 0.5, 1.0, 0.4316], ["C", 0.6667, 0.3333, 0.4316], ["C", 0.8333, 0.6667, 0.4316], ["C", 0.8333, 0.1667, 0.4316], ["Si", 1.0, 0.5, 0.3891], ["Si", 0.1667, 0.8333, 0.3891], ["Si", 0.0, 0.0, 0.3891], ["Si", 0.1667, 0.3333, 0.3891], ["Si", 0.3333, 0.6667, 0.3891], ["Si", 0.3333, 0.1667, 0.3891], ["Si", 0.5, 0.5, 0.3891], ["Si", 0.6667, 0.8333, 0.3891], ["Si", 0.5, 1.0, 0.3891], ["Si", 0.6667, 0.3333, 0.3891], ["Si", 0.8333, 0.6667, 0.3891], ["Si", 0.8333, 0.1667, 0.3891], ["C", 0.1667, 0.6667, 0.3749], ["C", 0.3333, 0.0, 0.3749], ["C", 0.1667, 0.1667, 0.3749], ["C", 0.3333, 0.5, 0.3749], ["C", 0.5, 0.8333, 0.3749], ["C", 0.5, 0.3333, 0.3749], ["C", 0.6667, 0.6667, 0.3749], ["C", 0.8333, 0.0, 0.3749], ["C", 0.6667, 0.1667, 0.3749], ["C", 0.8333, 0.5, 0.3749], ["C", 0.0, 0.8333, 0.3749], ["C", 0.0, 0.3333, 0.3749], ["H", 0.1667, 0.6667, 0.3509], ["H", 0.3333, 0.0, 0.3509], ["H", 0.1667, 0.1667, 0.3509], ["H", 0.3333, 0.5, 0.3509], ["H", 0.5, 0.8333, 0.3509], ["H", 0.5, 0.3333, 0.3509], ["H", 0.6667, 0.6667, 0.3509], ["H", 0.8333, 0.0, 0.3509], ["H", 0.6667, 0.1667, 0.3509], ["H", 0.8333, 0.5, 0.3509], ["H", 0.0, 0.8333, 0.3509], ["H", 0.0, 0.3333, 0.3509], ["Si", 0.0007, 0.5032, 0.9993], ["Si", 0.1649, 0.8365, 0.9998], ["Si", 0.0002, 0.0013, 0.9996], ["Si", 0.1647, 0.334, 0.9998], ["Si", 0.3371, 0.6697, 0.0009], ["Si", 0.3329, 0.1725, 0.9982], ["Si", 0.4967, 0.5014, 1.0], ["Si", 0.6661, 0.8366, 0.9998], ["Si", 0.4973, 0.0037, 0.9983], ["Si", 0.6685, 0.3394, 0.0008], ["Si", 0.8344, 0.6721, 0.0001], ["Si", 0.8302, 0.1698, 0.9993], ["C", 0.1678, 0.6693, 0.0133], ["C", 0.3315, 0.0044, 0.013], ["C", 0.166, 0.1683, 0.0136], ["C", 0.3313, 0.5002, 0.0146], ["C", 0.5012, 0.8386, 0.014], ["C", 0.4995, 0.3363, 0.0136], ["C", 0.6653, 0.6681, 0.0135], ["C", 0.8335, 0.0029, 0.0133], ["C", 0.6644, 0.1697, 0.0137], ["C", 0.8357, 0.5052, 0.0141], ["C", 0.9991, 0.8358, 0.0145], ["C", 0.9992, 0.3361, 0.0133], ["Si", 0.1667, 0.667, 0.0562], ["Si", 0.3331, 0.0011, 0.0559], ["Si", 0.1667, 0.1667, 0.0562], ["Si", 0.3329, 0.4997, 0.0567], ["Si", 0.5005, 0.8347, 0.0564], ["Si", 0.4995, 0.3335, 0.0563], ["Si", 0.6664, 0.6668, 0.0563], ["Si", 0.8333, 0.0005, 0.0561], ["Si", 0.666, 0.1668, 0.0562], ["Si", 0.834, 0.501, 0.0565], ["Si", 0.9999, 0.8339, 0.0566], ["Si", 0.9999, 0.3339, 0.0561], ["C", 0.1667, 0.5, 0.0705], ["C", 0.3333, 0.8333, 0.0705], ["C", 0.1667, 1.0, 0.0705], ["C", 0.3333, 0.3333, 0.0705], ["C", 0.5, 0.6667, 0.0705], ["C", 0.5, 0.1667, 0.0705], ["C", 0.6667, 0.5, 0.0705], ["C", 0.8333, 0.8333, 0.0705], ["C", 0.6667, 1.0, 0.0705], ["C", 0.8333, 0.3333, 0.0705], ["C", 0.0, 0.6667, 0.0705], ["C", 0.0, 0.1667, 0.0705], ["Si", 0.1667, 0.5, 0.113], ["Si", 0.3333, 0.8333, 0.113], ["Si", 0.1667, 1.0, 0.113], ["Si", 0.3333, 0.3333, 0.113], ["Si", 0.5, 0.6667, 0.113], ["Si", 0.5, 0.1667, 0.113], ["Si", 0.6667, 0.5, 0.113], ["Si", 0.8333, 0.8333, 0.113], ["Si", 0.6667, 1.0, 0.113], ["Si", 0.8333, 0.3333, 0.113], ["Si", 0.0, 0.6667, 0.113], ["Si", 0.0, 0.1667, 0.113], ["C", 0.1667, 0.6667, 0.1272], ["C", 0.3333, 0.0, 0.1272], ["C", 0.1667, 0.1667, 0.1272], ["C", 0.3333, 0.5, 0.1272], ["C", 0.5, 0.8333, 0.1272], ["C", 0.5, 0.3333, 0.1272], ["C", 0.6667, 0.6667, 0.1272], ["C", 0.8333, 0.0, 0.1272], ["C", 0.6667, 0.1667, 0.1272], ["C", 0.8333, 0.5, 0.1272], ["C", 0.0, 0.8333, 0.1272], ["C", 0.0, 0.3333, 0.1272], ["Si", 0.1667, 0.6667, 0.1696], ["Si", 0.3333, 0.0, 0.1696], ["Si", 0.1667, 0.1667, 0.1696], ["Si", 0.3333, 0.5, 0.1696], ["Si", 0.5, 0.8333, 0.1696], ["Si", 0.5, 0.3333, 0.1696], ["Si", 0.6667, 0.6667, 0.1696], ["Si", 0.8333, 0.0, 0.1696], ["Si", 0.6667, 0.1667, 0.1696], ["Si", 0.8333, 0.5, 0.1696], ["Si", 0.0, 0.8333, 0.1696], ["Si", 0.0, 0.3333, 0.1696], ["C", 1.0, 0.5, 0.1836], ["C", 0.1667, 0.8333, 0.1836], ["C", 0.0, 0.0, 0.1836], ["C", 0.1667, 0.3333, 0.1836], ["C", 0.3333, 0.6667, 0.1836], ["C", 0.3333, 0.1667, 0.1836], ["C", 0.5, 0.5, 0.1836], ["C", 0.6667, 0.8333, 0.1836], ["C", 0.5, 1.0, 0.1836], ["C", 0.6667, 0.3333, 0.1836], ["C", 0.8333, 0.6667, 0.1836], ["C", 0.8333, 0.1667, 0.1836], ["Si", 1.0, 0.5, 0.2261], ["Si", 0.1667, 0.8333, 0.2261], ["Si", 0.0, 0.0, 0.2261], ["Si", 0.1667, 0.3333, 0.2261], ["Si", 0.3333, 0.6667, 0.2261], ["Si", 0.3333, 0.1667, 0.2261], ["Si", 0.5, 0.5, 0.2261], ["Si", 0.6667, 0.8333, 0.2261], ["Si", 0.5, 1.0, 0.2261], ["Si", 0.6667, 0.3333, 0.2261], ["Si", 0.8333, 0.6667, 0.2261], ["Si", 0.8333, 0.1667, 0.2261], ["C", 0.1667, 0.6667, 0.2402], ["C", 0.3333, 0.0, 0.2402], ["C", 0.1667, 0.1667, 0.2402], ["C", 0.3333, 0.5, 0.2402], ["C", 0.5, 0.8333, 0.2402], ["C", 0.5, 0.3333, 0.2402], ["C", 0.6667, 0.6667, 0.2402], ["C", 0.8333, 0.0, 0.2402], ["C", 0.6667, 0.1667, 0.2402], ["C", 0.8333, 0.5, 0.2402], ["C", 0.0, 0.8333, 0.2402], ["C", 0.0, 0.3333, 0.2402], ["H", 0.1667, 0.6667, 0.2643], ["H", 0.3333, 0.0, 0.2643], ["H", 0.1667, 0.1667, 0.2643], ["H", 0.3333, 0.5, 0.2643], ["H", 0.5, 0.8333, 0.2643], ["H", 0.5, 0.3333, 0.2643], ["H", 0.6667, 0.6667, 0.2643], ["H", 0.8333, 0.0, 0.2643], ["H", 0.6667, 0.1667, 0.2643], ["H", 0.8333, 0.5, 0.2643], ["H", 0.0, 0.8333, 0.2643], ["H", 0.0, 0.3333, 0.2643], ["O", 0.9246, 0.9101, 0.9079], ["Ti", 0.2354, 0.9537, 0.8698], ["Ti", 0.9947, 0.6761, 0.6846], ["O", 0.7585, 0.4146, 0.9078], ["Ti", 0.3117, 0.2832, 0.7446], ["O", 0.4126, 0.4893, 0.7494], ["O", 0.6815, 0.3606, 0.9639], ["O", 0.5911, 0.8124, 0.757], ["O", 0.8171, 0.9764, 0.7032], ["O", 0.8619, 0.9898, 0.808], ["O", 0.9776, 0.6717, 0.9153], ["O", 0.3015, 0.8773, 0.7992], ["O", 0.3446, 0.5177, 0.9171], ["O", 0.6883, 0.529, 0.7592], ["O", 0.1679, 0.6723, 0.6952], ["Ti", 0.0453, 0.4217, 0.8056], ["O", 0.009, 0.5205, 0.6522], ["O", 0.111, 0.379, 0.7226], ["Ti", 0.3131, 0.3398, 0.9363], ["O", 0.4158, 0.2009, 0.7548], ["O", 0.9916, 0.8339, 0.6979], ["O", 0.2182, 0.4498, 0.7855], ["O", 0.1309, 0.1637, 0.7591], ["Ti", 0.5589, 0.5053, 0.8837], ["Ti", 0.6932, 0.1676, 0.7899], ["O", 0.3298, 0.5557, 0.7002], ["O", 0.3315, 0.2859, 0.7039], ["Ti", 0.9782, 0.9979, 0.7767], ["Ti", 0.8443, 0.5183, 0.9412], ["Ti", 0.5644, 0.9278, 0.8824], ["O", 0.6603, 0.8659, 0.8583], ["O", 0.6721, 0.6938, 0.8002], ["La", 0.9168, 0.5513, 0.8654], ["O", 0.5715, 0.3626, 0.8526], ["O", 0.0929, 0.799, 0.8502], ["Ti", 0.5236, 0.6809, 0.9382], ["O", 0.1526, 0.8318, 0.9634], ["Ti", 0.8528, 0.8582, 0.6797], ["O", 0.115, 0.5199, 0.8894], ["Ti", 0.6665, 0.5367, 0.8201], ["O", 0.3521, 0.6707, 0.9644], ["Ti", 0.268, 0.5328, 0.7442], ["O", 0.4445, 0.4029, 0.8078], ["O", 0.6338, 0.6434, 0.9124], ["O", 0.8324, 0.1127, 0.7549], ["Ti", 0.2216, 0.4364, 0.8826], ["O", 0.5047, 0.8411, 0.6992], ["Ti", 0.5066, 0.6845, 0.6826], ["O", 0.0144, 0.6976, 0.7703], ["Ti", 0.3493, 0.5083, 0.8183], ["O", 0.843, 0.6771, 0.9625], ["O", 0.6644, 0.809, 0.6523], ["Ti", 0.1091, 0.7848, 0.8049], ["O", 0.6483, 0.6882, 0.707], ["O", 0.3503, 0.1802, 0.6505], ["O", 0.8574, 0.2737, 0.8125], ["O", 0.4797, 0.501, 0.9628], ["La", 0.9144, 0.1113, 0.9247], ["O", 0.4346, 0.7018, 0.8107], ["O", 0.1672, 0.3251, 0.9628], ["O", 0.8259, 0.1724, 0.9632], ["Ti", 0.432, 0.8401, 0.7812], ["Ti", 0.6762, 0.9608, 0.7281], ["O", 0.9961, 0.4435, 0.7643], ["Ti", 0.7358, 0.2484, 0.6775], ["O", 0.9949, 0.5078, 0.9616], ["O", 0.3658, 0.9945, 0.7066], ["O", 0.4968, 0.4942, 0.6532], ["O", 0.6594, 0.3339, 0.6495], ["Ti", 0.3436, 0.8606, 0.6794], ["O", 0.9126, 0.3506, 0.6953], ["Ti", 0.5081, 0.1376, 0.7299], ["O", 0.9725, 0.9872, 0.6514], ["Ti", 0.9032, 0.2892, 0.7365], ["O", 0.607, 0.9779, 0.8068], ["O", 0.2822, 0.1177, 0.8488], ["O", 0.4821, 0.9915, 0.6513], ["O", 0.8019, 0.1683, 0.6499], ["O", 0.6592, 0.8234, 0.9628], ["La", 0.5429, 0.1831, 0.9265], ["O", 0.4523, 0.3396, 0.9081], ["O", 0.4183, 0.5183, 0.8609], ["O", 0.155, 0.3655, 0.6531], ["Ti", 0.4652, 0.3236, 0.6758], ["O", 0.5398, 0.0183, 0.7566], ["Ti", 0.1359, 0.4783, 0.6827], ["O", 0.7391, 0.2999, 0.7546], ["O", 0.6925, 0.0917, 0.8997], ["O", 0.1947, 0.9441, 0.9095], ["O", 0.5867, 0.2895, 0.7007], ["O", 0.1688, 0.4052, 0.8392], ["Ti", 0.8625, 0.532, 0.7571], ["O", 0.0771, 0.587, 0.8203], ["O", 0.8549, 0.8403, 0.7529], ["O", 0.6743, 0.1205, 0.709], ["Ti", 0.439, 0.2412, 0.8269], ["O", 0.556, 0.1971, 0.806], ["O", 0.48, 0.7971, 0.9124], ["Ti", 0.0098, 0.857, 0.9332], ["O", 0.3486, 0.6831, 0.6518], ["O", 0.4063, 0.9494, 0.8721], ["La", 0.2262, 0.7149, 0.9281], ["O", 0.078, 0.9367, 0.798], ["O", 0.0017, 0.9925, 0.9626], ["Ti", 0.6799, 0.8597, 0.8185], ["O", 0.8139, 0.521, 0.8109], ["O", 0.3069, 0.7113, 0.7536], ["O", 0.1805, 0.835, 0.6525], ["O", 0.8897, 0.5644, 0.7163], ["O", 0.8506, 0.6779, 0.6535], ["O", 0.1576, 0.2662, 0.9033], ["Ti", 0.6742, 0.6884, 0.752], ["O", 0.3418, 0.2003, 0.9611], ["O", 0.4887, 0.0093, 0.9621], ["O", 0.7272, 0.6191, 0.8579]]}, "structure_after_r2scan": {"lattice_angstrom": [[9.228, 5.328, 0.0], [-9.228, 5.328, 0.0], [0.0, 0.0, 44.549]], "sites_fractional": [["Si", 0.0017, 0.5017, 0.6154], ["Si", 0.1701, 0.8327, 0.6154], ["Si", 0.9974, 0.9977, 0.6153], ["Si", 0.1637, 0.3362, 0.6163], ["Si", 0.3356, 0.6676, 0.615], ["Si", 0.3347, 0.1649, 0.6136], ["Si", 0.4991, 0.4972, 0.615], ["Si", 0.6664, 0.8282, 0.6156], ["Si", 0.498, 0.9974, 0.6149], ["Si", 0.6666, 0.3331, 0.613], ["Si", 0.8348, 0.6637, 0.6156], ["Si", 0.8291, 0.1655, 0.6144], ["C", 0.1686, 0.6662, 0.6009], ["C", 0.333, 0.9984, 0.6004], ["C", 0.1656, 0.1674, 0.6028], ["C", 0.3332, 0.4995, 0.6016], ["C", 0.5021, 0.8327, 0.6012], ["C", 0.4999, 0.3333, 0.6], ["C", 0.6673, 0.6631, 0.6013], ["C", 0.8312, 0.9985, 0.6015], ["C", 0.6633, 0.1645, 0.6004], ["C", 0.835, 0.4997, 0.6009], ["C", 0.0016, 0.8324, 0.6018], ["C", 0.9978, 0.3327, 0.6013], ["Si", 0.167, 0.6665, 0.5587], ["Si", 0.3332, 0.9993, 0.5584], ["Si", 0.166, 0.1669, 0.5592], ["Si", 0.3331, 0.4999, 0.5589], ["Si", 0.5006, 0.8332, 0.5588], ["Si", 0.5001, 0.3337, 0.5581], ["Si", 0.6668, 0.6658, 0.5588], ["Si", 0.8325, 0.9995, 0.5589], ["Si", 0.6656, 0.1658, 0.5583], ["Si", 0.8339, 0.5003, 0.5586], ["Si", 0.0004, 0.833, 0.559], ["Si", 0.9997, 0.3334, 0.5588], ["C", 0.1667, 0.5, 0.5446], ["C", 0.3333, 0.8333, 0.5446], ["C", 0.1667, 1.0, 0.5446], ["C", 0.3333, 0.3333, 0.5446], ["C", 0.5, 0.6667, 0.5446], ["C", 0.5, 0.1667, 0.5446], ["C", 0.6667, 0.5, 0.5446], ["C", 0.8333, 0.8333, 0.5446], ["C", 0.6667, 1.0, 0.5446], ["C", 0.8333, 0.3333, 0.5446], ["C", 0.0, 0.6667, 0.5446], ["C", 0.0, 0.1667, 0.5446], ["Si", 0.1667, 0.5, 0.5021], ["Si", 0.3333, 0.8333, 0.5021], ["Si", 0.1667, 1.0, 0.5021], ["Si", 0.3333, 0.3333, 0.5021], ["Si", 0.5, 0.6667, 0.5021], ["Si", 0.5, 0.1667, 0.5021], ["Si", 0.6667, 0.5, 0.5021], ["Si", 0.8333, 0.8333, 0.5021], ["Si", 0.6667, 1.0, 0.5021], ["Si", 0.8333, 0.3333, 0.5021], ["Si", 0.0, 0.6667, 0.5021], ["Si", 0.0, 0.1667, 0.5021], ["C", 0.1667, 0.6667, 0.488], ["C", 0.3333, 0.0, 0.488], ["C", 0.1667, 0.1667, 0.488], ["C", 0.3333, 0.5, 0.488], ["C", 0.5, 0.8333, 0.488], ["C", 0.5, 0.3333, 0.488], ["C", 0.6667, 0.6667, 0.488], ["C", 0.8333, 0.0, 0.488], ["C", 0.6667, 0.1667, 0.488], ["C", 0.8333, 0.5, 0.488], ["C", 0.0, 0.8333, 0.488], ["C", 0.0, 0.3333, 0.488], ["Si", 0.1667, 0.6667, 0.4456], ["Si", 0.3333, 0.0, 0.4456], ["Si", 0.1667, 0.1667, 0.4456], ["Si", 0.3333, 0.5, 0.4456], ["Si", 0.5, 0.8333, 0.4456], ["Si", 0.5, 0.3333, 0.4456], ["Si", 0.6667, 0.6667, 0.4456], ["Si", 0.8333, 0.0, 0.4456], ["Si", 0.6667, 0.1667, 0.4456], ["Si", 0.8333, 0.5, 0.4456], ["Si", 0.0, 0.8333, 0.4456], ["Si", 0.0, 0.3333, 0.4456], ["C", 1.0, 0.5, 0.4316], ["C", 0.1667, 0.8333, 0.4316], ["C", 0.0, 0.0, 0.4316], ["C", 0.1667, 0.3333, 0.4316], ["C", 0.3333, 0.6667, 0.4316], ["C", 0.3333, 0.1667, 0.4316], ["C", 0.5, 0.5, 0.4316], ["C", 0.6667, 0.8333, 0.4316], ["C", 0.5, 1.0, 0.4316], ["C", 0.6667, 0.3333, 0.4316], ["C", 0.8333, 0.6667, 0.4316], ["C", 0.8333, 0.1667, 0.4316], ["Si", 1.0, 0.5, 0.3891], ["Si", 0.1667, 0.8333, 0.3891], ["Si", 0.0, 0.0, 0.3891], ["Si", 0.1667, 0.3333, 0.3891], ["Si", 0.3333, 0.6667, 0.3891], ["Si", 0.3333, 0.1667, 0.3891], ["Si", 0.5, 0.5, 0.3891], ["Si", 0.6667, 0.8333, 0.3891], ["Si", 0.5, 1.0, 0.3891], ["Si", 0.6667, 0.3333, 0.3891], ["Si", 0.8333, 0.6667, 0.3891], ["Si", 0.8333, 0.1667, 0.3891], ["C", 0.1667, 0.6667, 0.3749], ["C", 0.3333, 0.0, 0.3749], ["C", 0.1667, 0.1667, 0.3749], ["C", 0.3333, 0.5, 0.3749], ["C", 0.5, 0.8333, 0.3749], ["C", 0.5, 0.3333, 0.3749], ["C", 0.6667, 0.6667, 0.3749], ["C", 0.8333, 0.0, 0.3749], ["C", 0.6667, 0.1667, 0.3749], ["C", 0.8333, 0.5, 0.3749], ["C", 0.0, 0.8333, 0.3749], ["C", 0.0, 0.3333, 0.3749], ["H", 0.1667, 0.6667, 0.3509], ["H", 0.3333, 0.0, 0.3509], ["H", 0.1667, 0.1667, 0.3509], ["H", 0.3333, 0.5, 0.3509], ["H", 0.5, 0.8333, 0.3509], ["H", 0.5, 0.3333, 0.3509], ["H", 0.6667, 0.6667, 0.3509], ["H", 0.8333, 0.0, 0.3509], ["H", 0.6667, 0.1667, 0.3509], ["H", 0.8333, 0.5, 0.3509], ["H", 0.0, 0.8333, 0.3509], ["H", 0.0, 0.3333, 0.3509], ["Si", 1.0, 0.5001, 0.9998], ["Si", 0.1659, 0.8332, 0.9998], ["Si", 0.0006, 0.9981, 0.9997], ["Si", 0.1634, 0.3315, 0.0014], ["Si", 0.3374, 0.6677, 0.0013], ["Si", 0.3318, 0.1689, 0.9995], ["Si", 0.4957, 0.4981, 0.0006], ["Si", 0.6654, 0.8331, 0.9996], ["Si", 0.4979, 0.0014, 0.9988], ["Si", 0.668, 0.3358, 0.001], ["Si", 0.8342, 0.6691, 0.0006], ["Si", 0.831, 0.1669, 0.9995], ["C", 0.1679, 0.6666, 0.0135], ["C", 0.3314, 0.0013, 0.0134], ["C", 0.165, 0.1653, 0.0143], ["C", 0.3313, 0.4986, 0.0151], ["C", 0.5018, 0.8365, 0.0141], ["C", 0.4996, 0.3338, 0.014], ["C", 0.6651, 0.6657, 0.0135], ["C", 0.8333, 0.9993, 0.0131], ["C", 0.6653, 0.1674, 0.0139], ["C", 0.8349, 0.5025, 0.0143], ["C", 0.9998, 0.8331, 0.0145], ["C", 0.9981, 0.3337, 0.014], ["Si", 0.1668, 0.6664, 0.0563], ["Si", 0.3329, 0.0004, 0.056], ["Si", 0.1662, 0.1658, 0.0565], ["Si", 0.3329, 0.4996, 0.0569], ["Si", 0.5007, 0.8345, 0.0563], ["Si", 0.4997, 0.3331, 0.0565], ["Si", 0.6663, 0.6663, 0.0563], ["Si", 0.8331, 0.9997, 0.056], ["Si", 0.6661, 0.1664, 0.0562], ["Si", 0.8339, 0.5005, 0.0566], ["Si", 0.0, 0.8334, 0.0566], ["Si", 0.9995, 0.3336, 0.0564], ["C", 0.1667, 0.5, 0.0705], ["C", 0.3333, 0.8333, 0.0705], ["C", 0.1667, 1.0, 0.0705], ["C", 0.3333, 0.3333, 0.0705], ["C", 0.5, 0.6667, 0.0705], ["C", 0.5, 0.1667, 0.0705], ["C", 0.6667, 0.5, 0.0705], ["C", 0.8333, 0.8333, 0.0705], ["C", 0.6667, 1.0, 0.0705], ["C", 0.8333, 0.3333, 0.0705], ["C", 0.0, 0.6667, 0.0705], ["C", 0.0, 0.1667, 0.0705], ["Si", 0.1667, 0.5, 0.113], ["Si", 0.3333, 0.8333, 0.113], ["Si", 0.1667, 1.0, 0.113], ["Si", 0.3333, 0.3333, 0.113], ["Si", 0.5, 0.6667, 0.113], ["Si", 0.5, 0.1667, 0.113], ["Si", 0.6667, 0.5, 0.113], ["Si", 0.8333, 0.8333, 0.113], ["Si", 0.6667, 1.0, 0.113], ["Si", 0.8333, 0.3333, 0.113], ["Si", 0.0, 0.6667, 0.113], ["Si", 0.0, 0.1667, 0.113], ["C", 0.1667, 0.6667, 0.1272], ["C", 0.3333, 0.0, 0.1272], ["C", 0.1667, 0.1667, 0.1272], ["C", 0.3333, 0.5, 0.1272], ["C", 0.5, 0.8333, 0.1272], ["C", 0.5, 0.3333, 0.1272], ["C", 0.6667, 0.6667, 0.1272], ["C", 0.8333, 0.0, 0.1272], ["C", 0.6667, 0.1667, 0.1272], ["C", 0.8333, 0.5, 0.1272], ["C", 0.0, 0.8333, 0.1272], ["C", 0.0, 0.3333, 0.1272], ["Si", 0.1667, 0.6667, 0.1696], ["Si", 0.3333, 0.0, 0.1696], ["Si", 0.1667, 0.1667, 0.1696], ["Si", 0.3333, 0.5, 0.1696], ["Si", 0.5, 0.8333, 0.1696], ["Si", 0.5, 0.3333, 0.1696], ["Si", 0.6667, 0.6667, 0.1696], ["Si", 0.8333, 0.0, 0.1696], ["Si", 0.6667, 0.1667, 0.1696], ["Si", 0.8333, 0.5, 0.1696], ["Si", 0.0, 0.8333, 0.1696], ["Si", 0.0, 0.3333, 0.1696], ["C", 1.0, 0.5, 0.1836], ["C", 0.1667, 0.8333, 0.1836], ["C", 0.0, 0.0, 0.1836], ["C", 0.1667, 0.3333, 0.1836], ["C", 0.3333, 0.6667, 0.1836], ["C", 0.3333, 0.1667, 0.1836], ["C", 0.5, 0.5, 0.1836], ["C", 0.6667, 0.8333, 0.1836], ["C", 0.5, 1.0, 0.1836], ["C", 0.6667, 0.3333, 0.1836], ["C", 0.8333, 0.6667, 0.1836], ["C", 0.8333, 0.1667, 0.1836], ["Si", 1.0, 0.5, 0.2261], ["Si", 0.1667, 0.8333, 0.2261], ["Si", 0.0, 0.0, 0.2261], ["Si", 0.1667, 0.3333, 0.2261], ["Si", 0.3333, 0.6667, 0.2261], ["Si", 0.3333, 0.1667, 0.2261], ["Si", 0.5, 0.5, 0.2261], ["Si", 0.6667, 0.8333, 0.2261], ["Si", 0.5, 1.0, 0.2261], ["Si", 0.6667, 0.3333, 0.2261], ["Si", 0.8333, 0.6667, 0.2261], ["Si", 0.8333, 0.1667, 0.2261], ["C", 0.1667, 0.6667, 0.2402], ["C", 0.3333, 0.0, 0.2402], ["C", 0.1667, 0.1667, 0.2402], ["C", 0.3333, 0.5, 0.2402], ["C", 0.5, 0.8333, 0.2402], ["C", 0.5, 0.3333, 0.2402], ["C", 0.6667, 0.6667, 0.2402], ["C", 0.8333, 0.0, 0.2402], ["C", 0.6667, 0.1667, 0.2402], ["C", 0.8333, 0.5, 0.2402], ["C", 0.0, 0.8333, 0.2402], ["C", 0.0, 0.3333, 0.2402], ["H", 0.1667, 0.6667, 0.2643], ["H", 0.3333, 0.0, 0.2643], ["H", 0.1667, 0.1667, 0.2643], ["H", 0.3333, 0.5, 0.2643], ["H", 0.5, 0.8333, 0.2643], ["H", 0.5, 0.3333, 0.2643], ["H", 0.6667, 0.6667, 0.2643], ["H", 0.8333, 0.0, 0.2643], ["H", 0.6667, 0.1667, 0.2643], ["H", 0.8333, 0.5, 0.2643], ["H", 0.0, 0.8333, 0.2643], ["H", 0.0, 0.3333, 0.2643], ["O", 0.9318, 0.8989, 0.9077], ["Ti", 0.24, 0.9414, 0.8693], ["Ti", 0.9776, 0.6399, 0.6876], ["O", 0.7411, 0.4253, 0.9081], ["Ti", 0.3199, 0.2517, 0.7413], ["O", 0.3844, 0.4389, 0.7501], ["O", 0.6803, 0.3544, 0.9641], ["O", 0.6188, 0.7801, 0.754], ["O", 0.8075, 0.9196, 0.7078], ["O", 0.9556, 0.0414, 0.8112], ["O", 0.98, 0.6634, 0.9155], ["O", 0.3321, 0.8227, 0.8038], ["O", 0.3301, 0.5107, 0.9191], ["O", 0.6963, 0.5521, 0.7664], ["O", 0.1558, 0.6544, 0.6968], ["Ti", 0.0455, 0.3828, 0.8091], ["O", 0.0073, 0.5137, 0.6522], ["O", 0.0984, 0.3485, 0.7194], ["Ti", 0.3062, 0.3312, 0.9393], ["O", 0.4316, 0.1801, 0.7547], ["O", 0.9862, 0.8073, 0.6965], ["O", 0.2154, 0.4061, 0.7898], ["O", 0.1412, 0.1395, 0.7563], ["Ti", 0.5651, 0.4758, 0.8855], ["Ti", 0.6965, 0.1388, 0.7893], ["O", 0.3251, 0.5381, 0.7001], ["O", 0.336, 0.2715, 0.701], ["Ti", 0.0266, 0.9828, 0.7795], ["Ti", 0.8402, 0.5164, 0.942], ["Ti", 0.5727, 0.9286, 0.8824], ["O", 0.7155, 0.9104, 0.863], ["O", 0.7649, 0.7531, 0.8095], ["La", 0.9061, 0.5297, 0.8654], ["O", 0.5713, 0.2964, 0.8638], ["O", 0.103, 0.7771, 0.8497], ["Ti", 0.5197, 0.6712, 0.9379], ["O", 0.1557, 0.8245, 0.9633], ["Ti", 0.852, 0.8348, 0.6757], ["O", 0.0998, 0.4958, 0.8898], ["Ti", 0.6822, 0.5553, 0.8128], ["O", 0.3549, 0.6692, 0.9648], ["Ti", 0.2377, 0.481, 0.7488], ["O", 0.4772, 0.3886, 0.8136], ["O", 0.6228, 0.6232, 0.9119], ["O", 0.8325, 0.0976, 0.7541], ["Ti", 0.2132, 0.4151, 0.8852], ["O", 0.5101, 0.8234, 0.6995], ["Ti", 0.4988, 0.6604, 0.682], ["O", 0.026, 0.6639, 0.7742], ["Ti", 0.3524, 0.4648, 0.8225], ["O", 0.8433, 0.673, 0.9628], ["O", 0.6667, 0.8037, 0.6523], ["Ti", 0.1397, 0.7564, 0.807], ["O", 0.6476, 0.6461, 0.7014], ["O", 0.3533, 0.1696, 0.65], ["O", 0.8537, 0.2413, 0.8141], ["O", 0.4768, 0.4952, 0.9633], ["La", 0.8999, 0.0873, 0.9252], ["O", 0.4542, 0.6474, 0.8103], ["O", 0.1642, 0.3224, 0.9647], ["O", 0.8308, 0.1679, 0.9634], ["Ti", 0.4602, 0.7935, 0.783], ["Ti", 0.6738, 0.9415, 0.7274], ["O", 0.013, 0.4169, 0.7652], ["Ti", 0.7379, 0.2459, 0.6778], ["O", 0.9928, 0.5043, 0.9621], ["O", 0.3621, 0.9679, 0.7078], ["O", 0.4928, 0.486, 0.6525], ["O", 0.6621, 0.334, 0.65], ["Ti", 0.3402, 0.8456, 0.6771], ["O", 0.905, 0.3674, 0.6972], ["Ti", 0.509, 0.106, 0.7295], ["O", 0.9753, 0.9815, 0.6518], ["Ti", 0.9005, 0.2714, 0.7361], ["O", 0.6453, 0.9458, 0.804], ["O", 0.2838, 0.1037, 0.8482], ["O", 0.4851, 0.9846, 0.6519], ["O", 0.8103, 0.1703, 0.6509], ["O", 0.6576, 0.8153, 0.9624], ["La", 0.5309, 0.1732, 0.9269], ["O", 0.4368, 0.3244, 0.9108], ["O", 0.4091, 0.4807, 0.8646], ["O", 0.1542, 0.3566, 0.6528], ["Ti", 0.4732, 0.3142, 0.6738], ["O", 0.5446, 0.9847, 0.7567], ["Ti", 0.1363, 0.4667, 0.6826], ["O", 0.7471, 0.2896, 0.7579], ["O", 0.6824, 0.0872, 0.9027], ["O", 0.2048, 0.934, 0.9091], ["O", 0.5806, 0.261, 0.7003], ["O", 0.1628, 0.3712, 0.8424], ["Ti", 0.858, 0.5117, 0.7634], ["O", 0.0722, 0.5501, 0.8223], ["O", 0.9048, 0.8381, 0.7546], ["O", 0.6929, 0.1147, 0.7095], ["Ti", 0.4652, 0.2186, 0.8327], ["O", 0.5579, 0.1492, 0.8093], ["O", 0.4827, 0.7893, 0.9106], ["Ti", 0.0193, 0.8509, 0.9335], ["O", 0.3458, 0.6757, 0.6523], ["O", 0.4156, 0.9489, 0.87], ["La", 0.2183, 0.6906, 0.928], ["O", 0.1389, 0.9234, 0.7968], ["O", 0.0036, 0.986, 0.9626], ["Ti", 0.7759, 0.9135, 0.8246], ["O", 0.8035, 0.4899, 0.8095], ["O", 0.3248, 0.671, 0.7559], ["O", 0.1895, 0.8311, 0.6521], ["O", 0.8686, 0.5608, 0.723], ["O", 0.8428, 0.6649, 0.6529], ["O", 0.1477, 0.2497, 0.9068], ["Ti", 0.7298, 0.7023, 0.7411], ["O", 0.3364, 0.1926, 0.9625], ["O", 0.4911, 0.0071, 0.9627], ["O", 0.7066, 0.5727, 0.855]]}, "definitions": "The barrier for holes is the channel's valence edge less the insulator's, and that for electrons is the insulator's conduction edge less the channel's. By our own rule, the glass's valence edge passes over one filled level for every 20 anions, which in oxides usually puts it 0.2 to 0.7 eV under the highest, and with nitrogen can put it further. Its conduction edge passes over up to as many empty levels that are spread over fewer than ten atoms.", "run_times": ["r²SCAN and HSE06 on the channel's crystal (8 atoms): 8 s on 16 vCPUs (Intel Xeon).", "melt, quench and vibrations of the glass with PET-MAD, 6 runs (103 atoms): 2,881 to 3,139 s each on 4 vCPUs (AMD EPYC).", "r²SCAN relaxation of the glass in the DFT code, 6 runs (103 atoms): 162 to 531 s each on 16 vCPUs (AMD EPYC, Intel Xeon).", "levels of the glass in the DFT code, once with HSE06 and twice with dielectric-dependent PBE0, 6 runs (103 atoms): 287 to 853 s each on 16 vCPUs (AMD EPYC, Intel Xeon).", "melt and quench of the insulator on the channel with PET-MAD, 10 runs (283 atoms): 866 to 1,458 s each on 16 vCPUs (AMD EPYC, Intel Xeon).", "r²SCAN relaxation of the stack in the DFT code, 10 runs (379 atoms): 269 to 809 s each on 16 vCPUs (Intel Xeon)."]}